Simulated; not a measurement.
{"step": "RuH(PF3)4* → Ru(PF3)4* + H*", "face": "RuAl(100)", "about": "Part of a network of reactions for the thermal atomic layer deposition of RuAl on itself. The slab was cut from the crystal at rev-vdW-DF2's lattice (a = 2.993 Å), and is 8.8 Å thick, with its lowest 57% of atoms held and Al outermost. In rev-vdW-DF2 it had the lowest surface energy of 8 endings of 5 low-index faces that aren't polar, each in its smallest cell, at chemical potentials midway between those of the film's equilibria with its two neighbouring solids. In rev-vdW-DF2's tests of this slab with Cl, CO and an adatom, a finer k-mesh than the energies' moved an energy of adsorption by up to 0.02 eV (0.9%), a wider cell (where the site was the same) by 0.02 eV (0.9%), and more held layers by 0.02 eV (1.2%), where the percentages are of those energies' mean size.", "method": "Plane-wave PAW DFT in our DFT code. rev-vdW-DF2 made the structures and vibrations, from starts that learned potentials proposed, and r²SCAN+rVV10, optB88-vdW and RPBE are single points on those structures. optB88-vdW is close kin to rev-vdW-DF2, so their agreement shows little, and RPBE has no dispersion, so it binds large fragments too weakly. A star marks what is adsorbed. Each fragment is alone in its cell on a clean face, where a film that grows is crowded and rough. Energies are electronic, with no zero-point energy unless they say so. The slab is Al72Ru54, with its lowest 72 atoms held, in a cell of 1.61 nm² by 27.5 Å, with a dipole correction. Its k-mesh is 2×2 shifted for structures and 3×3 for energies, which are extrapolated from a Gaussian smearing of 0.2 eV. Each energy had a search for lower electronic states. rev-vdW-DF2's also tested for a magnet, and the other methods have spin only where it found one. Wavenumbers are with the slab held still, so by the reduced mass the stretch of a bond to one of its atoms is too low, by up to about half where that atom is much the lighter. Reactants and products are each at their lowest found, and apart, from runs that aren't among those timed here. Atoms count as bonded within 1.22 times the sum of their covalent radii plus 0.1 Å, and hollows of different stacking aren't told apart.", "search": "The learned potential PET-MAD began 18 scans and 40 guesses with the bonds half made, and refined the lowest, which it also tried at 24 other places. Another learned potential climbed from 32 copies of the lowest tops. DFT tried 4 of the lowest paths, and a lower one may exist. Moves between sites and conformers are taken to be faster than the step. One calculator jumped between all these structures, which is the likely cause of any warning on its trajectory's energy.", "known_errors": ["Against 15 barriers of small molecules on Ru, Rh, Ir and NiAl, derived from measurements (three are those of functionals that match molecular beams, one of them RPBE), the mean absolute error was 0.41 eV (46% of the mean size) in rev-vdW-DF2, 0.50 (55%) in r²SCAN+rVV10, 0.35 (39%) in optB88-vdW and 0.16 (18%) in RPBE. On average rev-vdW-DF2 put the 7 from the gas 0.56 eV (77%) too low, the 5 splittings on the surface 0.29 eV (31%) too low and the 3 recombinations 0.28 eV (22%) too high. In rev-vdW-DF2, 29 differences between them of over 0.2 eV (0.87 on average) were 58% off, and 86% had the right sign. So rev-vdW-DF2 missed our pass mark (0.2 eV and 25%, with differences under 50% off and 85% right in sign). RPBE met it. Trends between faces are barely tested. No measured case had a halogen, a precursor or a large ligand, or was on Mo or a silicide.", "In all 26 whole reactions that were checked against tabulated enthalpies (of metal halides, carbonyls and RuO₄), all four methods put the way from the gaseous precursor to the film too far uphill, by a mean 1.6 to 1.9 eV a molecule (47% to 57% of the mean size). Their spread doesn't show this error, and how it's shared among the steps is unknown.", "A random 162 steps were searched again on PET-MAD alone, about three times as hard and from another seed. In rev-vdW-DF2 its top was over 0.1 eV lower (about 14% of a typical barrier) in 24, and that much higher in 11. Only 10 of the lower ones were converged saddles that lead to the products, and those were at most 0.5 eV lower.", "As a test of the program alone, VASP made r²SCAN+rVV10 single points on the same structures for 1099 steps of smaller fragments without spin. Its barriers differed from our DFT code's by a mean 0.004 eV (0.6% of their mean size), and by at most 0.03."], "outcome": "On the lowest proposed path DFT couldn't converge this step's saddle, so the barrier is only an estimate, which may be too high or too low. The top is no stationary point: DFT relaxed it with its reacting coordinates held where PET-MAD's path was highest, and with springs on any other bond within the adsorbate that was about to part. Its distances from the slab were held too, as a first relaxation slid away from that point or was otherwise unsound. ", "reaction_energy_eV": {"rev-vdW-DF2": -0.53, "r²SCAN+rVV10": -0.23, "optB88-vdW": -0.64, "RPBE": -0.29, "range": "0.41 eV, 97% of their mean size (0.41 eV without RPBE)", "signs": "agree"}, "in_rev-vdW-DF2": {"apart": {"RuH(PF3)4*": "F to 1 Al (×2); H to 1 Al", "Ru(PF3)4*": "F to 1 Al (×4)", "H*": "H to 1 Al"}, "at_the_top": {"bonds_to_the_slab_Å": {"Ru1–Al(s)": [3.05], "F2–Al(s)": [2.09], "F4–Al(s)": [2.0], "F6–Al(s)": [1.97], "F8–Al(s)": [2.01], "H18–Al(s)": [1.67]}, "own_bonds_Å": {"Ru1–P3": 2.18, "F2–P3": 1.76, "P3–F4": 1.75, "P3–F5": 1.58, "Ru1–P7": 2.2, "F6–P7": 1.78, "P7–F8": 2.1, "P7–F9": 1.58, "Ru1–P11": 2.17, "F10–P11": 1.64, "P11–F12": 1.58, "P11–F13": 1.59, "Ru1–P15": 2.24, "F14–P15": 1.59, "P15–F16": 1.58, "P15–F17": 1.57}, "bader_charge_e": -2.69, "bader_charges_e": {"Ru1": -0.25, "F2": -0.85, "P3": 1.87, "F4": -0.87, "F5": -0.78, "F6": -0.87, "P7": 1.53, "F8": -0.82, "F9": -0.78, "F10": -0.85, "P11": 2.26, "F12": -0.79, "F13": -0.8, "F14": -0.79, "P15": 2.38, "F16": -0.79, "F17": -0.79}, "work_function_eV": {"clean": 3.39, "with_it": 4.44}, "largest_move_of_a_slab_atom_Å": 0.24, "wavenumbers_cm-1": "152i 32i 10i 23 29 39 39 49 65 70 79 87 111 129 138 141 152 172 177 192 195 205 206 210 225 229 270 281 291 302 316 339 346 347 357 365 376 414 443 462 483 498 509 526 637 682 789 796 800 811 814 843 865 1466"}}, "notes": ["Whatever has over nine atoms other than H is in a wider cell than the rest. Each energy is taken against its own cell's clean slab."], "run_times": ["a search for a fragment's poses with the learned potential PET-MAD (144 atoms): 1,488 s on 16 vCPUs (AMD EPYC).", "a search for a step's saddles with the learned potential PET-MAD (144 atoms): 1,626 s on 16 vCPUs (AMD EPYC).", "rev-vdW-DF2 search for a saddle and its ends in our DFT code, with the learned potential PET-MAD choosing the steps, 3 runs (144 atoms): 7,175 to 11,194 s each on 16 vCPUs (AMD EPYC, Intel Xeon).", "rev-vdW-DF2 relaxation of a slab in our DFT code (126 atoms): 84 s on 16 vCPUs (AMD EPYC).", "rev-vdW-DF2 single point on a slab in our DFT code, with a search for lower electronic states, 3 runs (126 to 144 atoms): 52 to 442 s each on 16 vCPUs (AMD EPYC).", "r²SCAN+rVV10 single point on a slab in our DFT code, with a search for lower electronic states, 2 runs (126 to 144 atoms): 325 to 493 s each on 16 vCPUs (AMD EPYC).", "optB88-vdW single point on a slab in our DFT code, with a search for lower electronic states, 2 runs (126 to 144 atoms): 91 s each on 16 vCPUs (AMD EPYC).", "RPBE single point on a slab in our DFT code, with a search for lower electronic states, 2 runs (126 to 144 atoms): 63 to 106 s each on 16 vCPUs (AMD EPYC).", "searches for saddles and their ends with a learned potential, and not DFT (144 atoms): 15 s on one shared H100.", "rev-vdW-DF2 relaxation of a held top in our DFT code, with the learned potential PET-MAD choosing the steps, 2 runs (144 atoms): 447 to 570 s each on 16 vCPUs (AMD EPYC, Intel Xeon).", "rev-vdW-DF2 force constants of an adsorbate by finite differences in our DFT code, 3 runs (144 atoms): 875 to 1,832 s each on 16 vCPUs (AMD EPYC)."]}